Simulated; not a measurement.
{"fragment": "SiN(C(CH3)(NCH3))(CH3)", "formula": "SiC4H9N2", "face": "CoSi₂(110)", "about": "Part of a network of reactions for the thermal atomic layer deposition of CoSi2 on itself. The slab was cut from the crystal at rev-vdW-DF2's lattice (a = 5.349 Å), and is 7.6 Å thick, with its lowest 60% of atoms held and Co and Si outermost. In rev-vdW-DF2 its surface energy is 16% above that of the lowest face that was tried, (111), at chemical potentials midway between those of the film's equilibria with its two neighbouring solids. In rev-vdW-DF2's tests of this slab with Cl, CO and an adatom, a finer k-mesh than the energies' moved an energy of adsorption by up to 0.03 eV (1.8%), a wider cell (where the site was the same) by 0.02 eV (1.3%), and more held layers by 0.03 eV (1.8%), where the percentages are of those energies' mean size.", "method": "Plane-wave PAW DFT. rev-vdW-DF2 made the structures and vibrations, from starts that learned potentials proposed, and r²SCAN+rVV10, optB88-vdW and RPBE are single points on those structures. optB88-vdW is close kin to rev-vdW-DF2, so their agreement shows little, and RPBE has no dispersion, so it binds large fragments too weakly. A star marks what is adsorbed. Each fragment is alone in its cell on a clean face, where a film that grows is crowded and rough. Energies are electronic, with no zero-point energy unless they say so. The slab is Co30Si60, with its lowest 54 atoms held, in a cell of 1.21 nm² by 25 Å, with a dipole correction. Its k-mesh is 2×2 shifted for structures and 3×3 shifted for energies, which are extrapolated from a Gaussian smearing of 0.2 eV. Each energy had a search for lower electronic states. rev-vdW-DF2's also tested for a magnet, and the other methods have spin only where it found one. Free molecules and solids were relaxed in rev-vdW-DF2 too, in cells and meshes of their own, and each method has one cutoff for them and the slab. Atoms count as bonded within 1.22 times the sum of their covalent radii plus 0.1 Å, and hollows of different stacking aren't told apart. Wavenumbers are with the slab held still, so by the reduced mass the stretch of a bond to one of its atoms is too low, by up to about half where that atom is much the lighter.", "search": "The learned potential PET-MAD relaxed 112 starts, which were made by docking it at random sites. It then tried 96 changes to the lowest. Another learned potential relaxed 144 more starts. DFT relaxed 3 of the proposed structures.", "known_errors": ["Against 9 binding energies of H, O and small molecules on Ru, Rh and Ir, derived from measurements, the mean absolute error was 0.33 eV (29% of the mean size) in rev-vdW-DF2, 0.49 (43%) in r²SCAN+rVV10, 0.33 (29%) in optB88-vdW and 0.29 (25%) in RPBE. In rev-vdW-DF2, all of them were too strong. RPBE's error is mostly that of NH₃ and two alkanes, which it binds too weakly or not at all. In rev-vdW-DF2, 7 differences between them of over 0.2 eV (0.61 on average) were 25% off, and 100% had the right sign. So rev-vdW-DF2 missed our pass mark (0.2 eV and 25%, with differences under 50% off and 85% right in sign). Trends between faces are barely tested. No measured case had a halogen, a precursor or a large ligand, or was on Mo or a compound.", "A random 75 early fragments were searched again, about three times as hard and from another seed. In rev-vdW-DF2 that found a state over 0.1 eV lower (3% of a mean formation energy) in 6 of them, by at most 0.8 eV. The larger ones among them had had about 50 to 65 starts on PET-MAD, where later ones have 112."], "first_starts_that_became_something_else_on_PET-MAD": {"Me-amd* + Si*": 11, "[CH3][N]1[Si]2[N]([CH3])[C]12[CH3]*": 6, "cyclo[C(CH3)(NCH3)N(CH3)Si]*": 1}, "formation_energy_eV": {"reaction": "4 CH4(g) + 2 NH3(g) + SiH4(g) → SiN(C(CH3)(NCH3))(CH3)* + 8.5 H2(g)", "rev-vdW-DF2": 2.27, "r²SCAN+rVV10": 2.62, "optB88-vdW": 2.35, "RPBE": 4.19, "range": "1.92 eV, 67% of their mean size (0.35 eV without RPBE)", "signs": "agree"}, "in_rev-vdW-DF2": {"bonded": "N to 1 Co; Si to 2 Co and 4 Si", "bonds_to_the_slab_Å": {"N5–Co(s)": [2.02], "Si16–Co(s)": [2.42, 2.46], "Si16–Si(s)": [2.58, 2.59, 2.59, 2.6]}, "own_bonds_Å": {"C1–N5": 1.47, "N5–C6": 1.32, "C6–C7": 1.5, "C6–N11": 1.37, "N11–C12": 1.46, "N11–Si16": 1.78}, "bader_charge_e": 0.16, "bader_charges_e": {"C1": 0.32, "N5": -1.09, "C6": 1.0, "C7": 0.02, "N11": -1.44, "C12": 0.34, "Si16": 0.83}, "work_function_eV": {"clean": 5.09, "with_it": 3.64}, "d_band_centre_of_the_bonded_atoms_when_clean_eV": -1.17, "largest_move_of_a_slab_atom_Å": 0.49, "wavenumbers_cm-1": "42i 43 76 87 120 140 171 175 214 216 263 295 319 348 400 463 534 574 668 840 975 1005 1025 1070 1096 1107 1138 1182 1343 1354 1387 1414 1421 1430 1442 1445 1454 1458 1515 2908 2919 2957 2964 2984 2993 3006 3048 3084", "poses_and_their_eV_above_it_on_the_structures_mesh": [["N to 1 Co; Si to 2 Co and 4 Si", 0.0], ["N to 1 Si; Si to 2 Co and 4 Si", 0.26]], "structure_Å": "C1 0.00 0.00 2.89; H2 -0.09 0.82 3.61; H3 0.49 -0.85 3.38; H4 0.65 0.35 2.08; N5 -1.30 -0.39 2.33; C6 -2.24 -0.72 3.20; C7 -1.97 -0.68 4.68; H8 -1.74 0.35 5.00; H9 -2.81 -1.05 5.27; H10 -1.08 -1.29 4.92; N11 -3.47 -1.11 2.77; C12 -4.56 -1.46 3.68; H13 -4.82 -0.63 4.35; H14 -5.44 -1.70 3.08; H15 -4.31 -2.35 4.28; Si16 -3.75 -1.20 1.01; Co(s) -1.55 -0.45 0.33; Co(s) -5.90 -1.96 0.06; Si(s) -4.22 -3.56 0.03; Si(s) -5.57 0.35 0.04; Si(s) -1.92 -2.73 0.01; Si(s) -3.24 1.12 -0.01"}, "run_times": ["a search for a fragment's poses with the learned potential PET-MAD (106 atoms): 1,177 s on 16 vCPUs (AMD EPYC).", "relaxations with a learned potential, and not DFT (106 atoms): 39 s on one shared H100.", "rev-vdW-DF2 relaxation of a slab, 4 runs (90 to 106 atoms): 25 to 711 s each on 16 vCPUs (AMD EPYC, Intel Xeon).", "rev-vdW-DF2 single point on a slab, with a search for lower electronic states, 3 runs (90 to 106 atoms): 59 to 470 s each on 16 vCPUs (AMD EPYC, Intel Xeon).", "r²SCAN+rVV10 single point on a slab, with a search for lower electronic states, 2 runs (90 to 106 atoms): 132 to 257 s each on 16 vCPUs (AMD EPYC, Intel Xeon).", "optB88-vdW single point on a slab, with a search for lower electronic states, 2 runs (90 to 106 atoms): 35 to 154 s each on 16 vCPUs (AMD EPYC, Intel Xeon).", "RPBE single point on a slab, with a search for lower electronic states, 2 runs (90 to 106 atoms): 28 to 38 s each on 16 vCPUs (AMD EPYC).", "rev-vdW-DF2 force constants of an adsorbate by finite differences in the DFT code, 3 runs (106 atoms): 403 to 1,574 s each on 16 vCPUs (AMD EPYC, Intel Xeon)."]}